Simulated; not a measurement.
{"formula": "Ag7Se2S2", "space_group": "Cm", "property": "electric field gradients and quadrupole couplings", "method": {"name": "r²SCAN", "program": "dft", "known_error": "In our tests on 74 crystals, 83 quadrupole couplings of various elements lay typically 10% from the measured ones, and within 25% four times in five, though small ones can be far off."}, "notes": ["The gradients are for atoms at rest. Vzz is the tensor's principal value of largest size. A coupling is the size of eQVzz/h, for the isotope's tabulated quadrupole moment Q (Stone, IAEA, INDC(NDS)-0833, 2021). A site's number counts its element's sites in the structure's order."], "caution": "Some of these results are doubtful; see the notes after them.", "values": {"sites": {"Ag1": {"Vzz_1e21_V_per_m2": 11.9, "asymmetry": 0.16}, "Ag2": {"Vzz_1e21_V_per_m2": -9.9, "asymmetry": 0.62}, "Ag3": {"Vzz_1e21_V_per_m2": 10.5, "asymmetry": 0.23}, "Ag4": {"Vzz_1e21_V_per_m2": -8.99, "asymmetry": 0.92}, "Ag5": {"Vzz_1e21_V_per_m2": 8.38, "asymmetry": 0.8}, "Se1": {"Vzz_1e21_V_per_m2": 10.9, "asymmetry": 0.64}, "Se2": {"Vzz_1e21_V_per_m2": -13.1, "asymmetry": 0.62}, "S": {"Vzz_1e21_V_per_m2": 3.31, "asymmetry": 0.82, "Vzz_axis": "towards a neighbouring Ag", "isotope": "33S", "quadrupole_coupling_size_MHz": 5.55, "highest_NQR_line_MHz": 3.07}}}, "structure": {"cell": {"a": 9.12, "b": 8.394, "c": 6.08, "beta": 90.51}, "sites": [["Ag", "2a", 0, 0, 0], ["Ag", "2a", 0.0668, 0, 0.5039], ["Ag", "2a", 0.4928, 0, 0.0877], ["Ag", "4b", 0.2323, 0.1938, 0.1875], ["Ag", "4b", 0.3285, 0.3029, 0.6757], ["Se", "2a", 0.3567, 0, 0.4657], ["Se", "2a", 0.8026, 0, 0.3202], ["S", "4b", 0.0809, 0.2691, 0.8607]], "relaxed_in": "r²SCAN", "starting_structure": "a calculated one from the Alexandria database"}, "ground_state": {"method": "r²SCAN", "program": "dft", "energy_above_hull_meV_per_atom": 31, "magnetic_order": "none"}, "notes_on_the_results": {"notes": ["By Löwdin's projections, S's p orbital along the axis of Vzz holds 1.60 electrons, and the two across it 1.66 each on average. These counts move charge from anions to cations, so they compare only between sites with like neighbours, and to about 0.03 electron. In our tests an imbalance of under 0.2 electron followed the gradient poorly.", "At Ag1, Ag2, Ag3, Ag4, Ag5, Se1 and Se2, a coarser mesh of k-points may change the gradient by up to a quarter, or by 0.04 × 10²¹ V/m² where it is small.", "Where the asymmetry is near 1, Vzz's sign and axis say little."]}, "run_times": {"this_property": ["r²SCAN single point with electric field gradients, 2 runs (11 atoms): 23 s (384 k-points) and 47 s (864 k-points) on 16 vCPUs (AMD EPYC).", "r²SCAN single point (11 atoms, 384 k-points): 33 s on 16 vCPUs (AMD EPYC).", "Together these used 27 vCPU-minutes."]}}